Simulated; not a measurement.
{"formula": "BaMnNiP2", "space_group": "I-4m2", "property": "relaxed structure and formation energy", "method": {"name": "r²SCAN", "program": "dft", "known_error": "On magnetic metals in our tests, it missed measured formation enthalpies by 0.08 eV per atom and volumes by 2% on average. Its competing phases and elements may have used any of our builds. Put on one zero, their energies agreed within 0.13 meV per atom in nine of ten, but about one magnetic run in fifty ended in another state."}, "notes": ["A learned potential took the relaxation's first steps, and DFT finished it. No distortion of lower symmetry was looked for, except any that an order of spins or orbitals brings, so the crystal may be unstable against one.", "The hull is built from a list of measured and predicted phases of these elements, in the same method. Most of those were relaxed by a learned potential and then loosely by DFT, which in a few left the potential's cell as it was.", "In our tests the cohesive energies of 22 transition metals missed by 0.4 eV per atom on average, and a compound carries its elements' errors in proportion.", "The states at the Fermi level are averaged over about 0.1 eV.", "Our list of phases has no other structure of this formula, so none was compared.", "r²SCAN can give a metal moments that are too large, or that the real one lacks, and can choose the wrong order."], "values": {"formation_energy_eV_per_atom": -0.925, "energy_above_hull_meV_per_atom": 42, "cohesive_energy_eV_per_atom": 4.26, "band_gap_eV": 0.0, "states_at_fermi_level_per_eV_per_atom": 0.38, "unenhanced_sommerfeld_coefficient_mJ_per_K2_per_mol_of_atoms": 0.89, "density_g_per_cm3": 5.35, "volume_Å3_per_atom": 19.43, "magnetic_order": "ferrimagnetic", "kind_of_order_is_decided_in_this_method": true, "net_moment_μB_per_formula_unit": 3.0, "dimensions_of_bonding": 3, "is_polar": false, "nearest_neighbours_Å": {"Mn–P": 2.31, "Ni–P": 2.31, "Ba–P": 3.38}, "neighbours": {"Ba": "8 P at 3.38 Å [BaP₈ cube]", "Mn": "4 P at 2.31 Å and 4 Ni at 2.78 Å [MnP₄ tetrahedron, angles 106 to 116°]", "Ni": "4 P at 2.31 Å and 4 Mn at 2.78 Å [NiP₄ tetrahedron, angles 106 to 116°]", "P": "2 Mn at 2.31 Å, 2 Ni at 2.31 Å and 4 Ba at 3.38 Å"}, "shortest_distances_of_other_pairs_Å": {"Ba–Mn": 3.71, "Ba–Ni": 3.71, "Ba–Ba": 3.93, "Mn–Mn": 3.93, "Ni–Ni": 3.93}, "lowest_mixture_of_other_formulas": [{"formula": "BaMn2P2", "space_group": "I4/mmm", "share_of_atoms": 0.5, "formation_energy_eV_per_atom": -1.051, "structure_is_from": "the Materials Project"}, {"formula": "BaNi2P2", "space_group": "I4/mmm", "share_of_atoms": 0.5, "formation_energy_eV_per_atom": -0.885, "structure_is_from": "the Materials Project"}], "energy_above_that_mixture_meV_per_atom": 42}, "structure": {"cell": {"a": 3.93, "c": 12.578}, "sites": [["Ba", "2a", 0, 0, 0], ["Mn", "2c", 0, 0.5, 0.25], ["Ni", "2d", 0, 0.5, 0.75], ["P", "4e", 0, 0, 0.3469]], "relaxed_in": "r²SCAN", "before_relaxation": {"source": "a calculated one from the Alexandria database", "space_group": "I-4m2", "cell": {"a": 3.801, "c": 12.743}, "sites": [["Ba", "2a", 0, 0, 0], ["Mn", "2c", 0, 0.5, 0.25], ["Ni", "2d", 0, 0.5, 0.75], ["P", "4e", 0, 0, 0.3437]]}}, "notes_on_the_results": {"notes": ["Through its 8 P, Ba shares faces with 4 Ba, edges with 4 Ba, 4 Mn and 4 Ni, and corners with 8 Mn and 8 Ni. Through its 4 P, Mn shares edges with 4 Ba and 4 Ni, and corners with 8 Ba and 4 Mn (Mn–P–Mn 116°). Through its 4 P, Ni shares edges with 4 Ba and 4 Mn, and corners with 8 Ba and 4 Ni (Ni–P–Ni 116°).", "The formation energy is relative to bcc Ba, antiferromagnetic δ-Mn (lower in r²SCAN than its usual form), ferromagnetic fcc Ni and black P (measured enthalpies usually start from red P or else from white P, which lies higher).", "The relaxed crystal is itself among the listed phases, one from Alexandria."]}, "run_times": {"relaxation_and_ground_state": ["The learned potential PET-OMat, first guess at the structure, which DFT may not use (5 atoms): 7 s on 4 vCPUs (Intel Xeon).", "r²SCAN single point, 8 runs (spin-polarised): from 7 s (5 atoms, 392 k-points, light settings) to 28 s (5 atoms, 972 k-points) on 4 vCPUs (AMD EPYC), summing to 1.9 min.", "r²SCAN single point, 5 runs (spin-polarised): from 11 s (20 atoms, 98 k-points, light settings) to 25 s (10 atoms, 525 k-points) on 16 vCPUs (AMD EPYC), summing to 92 s.", "r²SCAN relaxation (5 atoms, 400 k-points, spin-polarised, 6 steps): 26 s on 4 vCPUs (AMD EPYC).", "r²SCAN relaxation, 3 runs (spin-polarised, 5 steps): from 13 s (10 atoms, 196 k-points) to 47 s (20 atoms, 256 k-points) on 16 vCPUs (AMD EPYC), summing to 80 s.", "r²SCAN single point (5 atoms, 400 k-points, spin-polarised, light settings): 30 s on 4 vCPUs (AMD EPYC).", "r²SCAN single point with band energies (5 atoms, 1,024 k-points, bands at 210 k-points, spin-polarised): 20 s on 16 vCPUs (AMD EPYC).", "r²SCAN single point with band energies, 2 runs (5 atoms, 1,024 k-points, spin-polarised): 27 s (bands at 11 k-points) and 30 s (bands at 28 k-points) on 4 vCPUs (AMD EPYC).", "Together these used 67 vCPU-minutes."]}}